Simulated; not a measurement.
{"formula": "Cu5Cr2O2(PO4)4", "space_group": "C2/m", "property": "electric field gradients and quadrupole couplings", "method": {"name": "r²SCAN+U (U = 3 eV on Cu and 1 eV on Cr)", "program": "dft", "known_error": "In our tests on 74 crystals, none a known magnet or with a U, 83 quadrupole couplings lay typically 10% from the measured ones, but small ones can be far off, and in four salts with nearly degenerate d orbitals Fe's Mössbauer splittings were mostly 1.6 to 3 times too large."}, "notes": ["The gradients are for atoms at rest. Vzz is the tensor's principal value of largest size. A coupling is the size of eQVzz/h, for the isotope's tabulated quadrupole moment Q (Stone, IAEA, INDC(NDS)-0833, 2021). A site's number counts its element's sites in the structure's order.", "The gradients are those of the magnetic state, whose order, uneven filling of the orbitals or slight distortion can give a site a gradient or an asymmetry that the structure's symmetry forbids. Where it makes a site's atoms differ, the largest is given. An NQR line leaves out the hyperfine field of that order, which would split it.", "The remaining notes are on the crystal's structure and ground state.", "In our tests on ten oxides and oxychlorides of divalent Cu, the gap in r²SCAN with a U missed measured ones by 0.4 eV on average, and was from 1.0 too narrow to 0.4 too wide.", "r²SCAN+U can choose the wrong magnetic order, or give one to a crystal that really has none."], "caution": "Some of these results are doubtful; see the notes after them.", "values": {"sites": {"Cu1": {"Vzz_1e21_V_per_m2": 17.3, "asymmetry": 0.33, "Vzz_axis": "towards a neighbouring O", "isotope": "63Cu", "quadrupole_coupling_size_MHz": 91.9, "highest_NQR_line_MHz": 46.8}, "Cu2": {"Vzz_1e21_V_per_m2": -13.0, "asymmetry": 0.05, "Vzz_axis": "at 85° to its shortest bond (to O)", "isotope": "63Cu", "quadrupole_coupling_size_MHz": 69.3, "highest_NQR_line_MHz": 34.7}, "Cr": {"Vzz_1e21_V_per_m2": -3.42, "asymmetry": 0.59, "isotope": "53Cr", "quadrupole_coupling_size_MHz": 12.4, "highest_NQR_line_MHz": 6.56}, "P1": {"Vzz_1e21_V_per_m2": -2.14, "asymmetry": 0.09}, "P2": {"Vzz_1e21_V_per_m2": 2.0, "asymmetry": 0.06}, "O1": {"Vzz_1e21_V_per_m2": 9.61, "asymmetry": 0.51, "isotope": "17O", "quadrupole_coupling_size_MHz": 5.95, "highest_NQR_line_MHz": 1.71}, "O2": {"Vzz_1e21_V_per_m2": -9.32, "asymmetry": 0.9, "isotope": "17O", "quadrupole_coupling_size_MHz": 5.77, "highest_NQR_line_MHz": 1.55}, "O3": {"Vzz_1e21_V_per_m2": 9.6, "asymmetry": 0.37, "isotope": "17O", "quadrupole_coupling_size_MHz": 5.94, "highest_NQR_line_MHz": 1.74}, "O4": {"Vzz_1e21_V_per_m2": 10.6, "asymmetry": 0.09, "isotope": "17O", "quadrupole_coupling_size_MHz": 6.58, "highest_NQR_line_MHz": 1.97}, "O5": {"Vzz_1e21_V_per_m2": -2.96, "asymmetry": 0.21, "isotope": "17O", "quadrupole_coupling_size_MHz": 1.83, "highest_NQR_line_MHz": 0.544}, "O6": {"Vzz_1e21_V_per_m2": 8.9, "asymmetry": 0.97, "isotope": "17O", "quadrupole_coupling_size_MHz": 5.51, "highest_NQR_line_MHz": 1.46}, "O7": {"Vzz_1e21_V_per_m2": 9.73, "asymmetry": 0.83, "isotope": "17O", "quadrupole_coupling_size_MHz": 6.02, "highest_NQR_line_MHz": 1.64}}}, "structure": {"cell": {"a": 12.978, "b": 6.354, "c": 8.293, "beta": 112.05}, "sites": [["Cu", "2a", 0, 0, 0], ["Cu", "8j", 0.1229, 0.2431, 0.7692], ["Cr", "4i", 0.3924, 0, 0.5287], ["P", "4i", 0.1268, 0, 0.4101], ["P", "4i", 0.3432, 0, 0.904], ["O", "4i", 0.0233, 0, 0.2383], ["O", "4i", 0.2144, 0, 0.861], ["O", "4i", 0.2318, 0, 0.3713], ["O", "4i", 0.3636, 0, 0.7374], ["O", "4i", 0.4448, 0, 0.3369], ["O", "8j", 0.1116, 0.2965, 0.9927], ["O", "8j", 0.1163, 0.1922, 0.5178]], "relaxed_in": "r²SCAN+U (U = 3 eV on Cu and 1 eV on Cr)", "starting_structure": "a calculated one from the Open Quantum Materials Database"}, "ground_state": {"method": "r²SCAN+U", "program": "dft", "energy_above_hull_meV_per_atom": 0, "magnetic_order": "ferrimagnetic", "kind_of_order_is_decided_in_this_method": false}, "notes_on_the_results": {"notes": ["By Löwdin's projections, Cu1's d orbitals hold 9.20 electrons, and dxy + dx²−y² − (dxz + dyz)/2 − dz² is +0.74, with z along the axis of Vzz; Cu2's d orbitals hold 9.26 electrons, and dxy + dx²−y² − (dxz + dyz)/2 − dz² is −0.65, with z along the axis of Vzz. These counts move charge from anions to cations, so they compare only between sites with like neighbours, and to about 0.03 electron. A positive imbalance makes Vzz more positive, but uneven p orbitals, which aren't counted, often outweigh it.", "Where the asymmetry is near 1, Vzz's sign and axis say little.", "The remaining notes are on the crystal's structure and ground state.", "The magnetic order is undecided, since the lowest states are too close to rank with confidence.", "The gap depends on the order: in r²SCAN+U and on the same k-points, another state, with opposed spins and no net moment, has a gap that is 0.07 eV wider.", "The electrons with a U may settle in several states, and this is the lowest that a search found in this cell."]}, "run_times": {"this_property": ["r²SCAN+U single point with electric field gradients (29 atoms, 144 k-points, spin-polarised): 64 s on 16 vCPUs (AMD EPYC).", "r²SCAN+U single point (29 atoms, 144 k-points, spin-polarised): 2.0 min on 16 vCPUs (AMD EPYC).", "Together these used 49 vCPU-minutes."]}}